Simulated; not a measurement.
{"formula": "Ag2InAlO4", "space_group": "P-3m1", "property": "elastic stiffness", "method": {"name": "r²SCAN, from the stresses under strains of about 1% with the atoms relaxed, at 0 K", "program": "dft", "known_error": "In our tests of r²SCAN on semiconductors and insulators without moments, the bulk modulus was typically 6% from the measured one (167 crystals), and the shear modulus 4%, mostly too high (57)."}, "notes": ["The constants are the independent ones, in Voigt's notation, with x along a and y in the plane of a and b.", "The first three moduli are a polycrystal's, as Hill's means of Reuss's and Voigt's bounds, and they give the sound speeds and the Debye temperature. The hydrostatic bulk modulus is a single crystal's, in the limit of zero pressure. The minimum conductivity is Cahill's estimate of what vibrations alone would carry in the same solid fully disordered, at high temperature, and isn't the crystal's.", "An elastically stable crystal can still have unstable vibrations.", "The remaining notes are on the crystal's structure and ground state.", "r²SCAN puts Cu's and Ag's filled d levels too high, so such a compound's gap is typically 0.8 to 1.5 eV too narrow, and can close."], "caution": "Some of these results are doubtful; see the notes after them.", "values": {"bulk_modulus_GPa": 145, "shear_modulus_GPa": 38.9, "young_modulus_GPa": 107, "poisson_ratio": 0.38, "elastically_stable": true, "elastic_constants_GPa": {"C11": 210, "C12": 90.1, "C13": 84.0, "C33": 413, "C44": 11.3, "C14": -1.3}, "density_g_per_cm3": 6.82, "hydrostatic_bulk_modulus_GPa": 139, "bulk_modulus_bounds_GPa": [139, 150], "shear_modulus_bounds_GPa": [22.9, 54.9], "universal_anisotropy_index": 7.1, "bulk_over_shear_modulus": 3.72, "young_moduli_along_x_y_z_GPa": [165, 165, 367], "linear_compressibilities_along_x_y_z_per_TPa": [2.99, 2.99, 1.2], "longitudinal_sound_speed_km_per_s": 5.36, "transverse_sound_speed_km_per_s": 2.39, "mean_sound_speed_km_per_s": 2.69, "debye_temperature_K": 343, "minimum_lattice_thermal_conductivity_W_per_m_K": 1.0}, "structure": {"cell": {"a": 3.071, "c": 12.557}, "sites": [["Ag", "2d", "1/3", "2/3", 0.2604], ["In", "1a", 0, 0, 0], ["Al", "1b", 0, 0, 0.5], ["O", "2d", "1/3", "2/3", 0.094], ["O", "2d", "1/3", "2/3", 0.4279]], "relaxed_in": "r²SCAN", "starting_structure": "a calculated one from the Open Quantum Materials Database"}, "ground_state": {"method": "r²SCAN", "program": "dft", "energy_above_hull_meV_per_atom": 96, "magnetic_order": "none"}, "notes_on_the_results": {"notes": ["The crystal is so anisotropic that its polycrystal's shear modulus, and what follows from that, is only a rough guide."]}, "run_times": {"this_property": ["r²SCAN relaxation in a fixed cell for the elastic constants, 5 runs (8 atoms, 225 k-points): from 8 s (1 step) to 22 s (4 steps) on 4 vCPUs, summing to 66 s."]}}